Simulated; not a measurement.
{"formula": "InAl3N4", "space_group": "Cm", "property": "point defect", "of": {"defect": "Mg on In's site"}, "method": {"name": "HSE06 supercell at one k-point, with the atoms held where r²SCAN left them after a search in PBEsol, and corrected for its size", "program": "VASP 6.6.1, with our DFT code for the band gap and the permittivities, and pydefect 0.10.1 for the correction", "known_error": "Only two deep acceptors' levels were checked, which were 0.06 and 0.13 eV deeper than measured; it binds localised holes less deeply than our study in r²SCAN, by up to 2 eV in the widest gaps."}, "notes": ["Charges from +1 to −1 were calculated, in a supercell of 72 atoms whose images lie 9.6 Å apart. There, at one mean-value k-point, away from Γ, VASP relaxed eight defect structures with PBEsol, and then, with r²SCAN, the best at each charge that the defect held. A relaxation stops, often at its first step in the second functional, once it is predicted to gain under 4 meV more in the first or 8 meV in the second, and that gain is counted. One that runs out of steps may have up to 50 meV left. The size correction (after Kumagai and Oba) uses a static permittivity of 8.7 to 9.7 by axis.", "Only the nearest neighbours are listed, so longer bonds may be left out.", "The remaining notes are on the crystal's structure and ground state.", "The gap in r²SCAN is typically 20 to 30% too narrow, by our tests."], "caution": "Some of these results are doubtful; see the notes after them.", "structure": {"cell": {"a": 11.774, "b": 3.202, "c": 5.575, "beta": 117.84}, "sites": [["In", "2a", 0, 0, 0], ["Al", "2a", 0.2443, 0, 0.5813], ["Al", "2a", 0.4968, 0, 0.5036], ["Al", "2a", 0.7546, 0, 0.0932], ["N", "2a", 0.2037, 0, 0.2049], ["N", "2a", 0.4232, 0, 0.734], ["N", "2a", 0.6861, 0, 0.6944], ["N", "2a", 0.9375, 0, 0.2983]], "relaxed_in": "r²SCAN", "starting_structure": "an ordered model of a disordered alloy, made by putting other elements into a structure from the Materials Project or the Crystallography Open Database and relaxing it with the learned potential PET-OMat"}, "values": {"host_band_gap_eV": 3.5, "stable_charges": [0, -1], "further_charges_may_be_stable": true, "transition_levels": [{"charges": "0/-1", "above_valence_band_eV": 0.54, "below_conduction_band_eV": 2.97}]}, "ground_state": {"method": "r²SCAN", "program": "our DFT code", "energy_above_hull_meV_per_atom": 85, "magnetic_order": "none"}, "repeats": [{"of": "the study of a defect in HSE06", "report": ["Our DFT code repeated one HSE06 run for each charge that counts, on the structure that was picked from VASP's runs, with its own PAW files. Counting from the valence-band top, it has (0/−1) at 0.53 eV (0.54 eV). VASP's values are in brackets. The gap, the step from the supercell's k-point to the true valence-band top and the permittivity weren't repeated. Our DFT code's orbitals weren't examined, so VASP's runs decide which states count.", "VASP finds no donor level, and the states that our DFT code repeated give none."], "run_times": {"this_calculation": ["Our DFT code, HSE06 single point, 3 runs (72 atoms, 1 k-point): from 33 s (charged cell) to 63 s (spin-polarised) on 16 vCPUs (AMD EPYC), summing to 2.2 min.", "pydefect, finite-size charge corrections: 2 s on 4 vCPUs (Intel Xeon).", "Our DFT code, r²SCAN single point with band energies (8 atoms, 225 k-points, bands at 26 k-points): 8 s on 4 vCPUs (AMD EPYC).", "Together these used 36 vCPU-minutes."]}}], "notes_on_the_results": {"notes": ["VASP then ran HSE06 on three of the defect's structures and on the perfect cell, with the atoms held. Those are the states that were stable in r²SCAN or might become so, and the hybrid hasn't tested any other charge. The valence-band top is the perfect cell's highest level, moved by r²SCAN's step from its k-point to the true top, and the gap of 3.5 eV is HSE06's by our DFT code.", "As the Fermi level rises through the gap, the defect's charge goes from 0 to −1. (0/−1) lies 0.54 eV above the valence-band top and 2.97 eV below the conduction-band bottom. No positive state was found to be stable in the gap (but no starting structure put a second hole into the first one's distortion).", "Counting from the valence-band top, the study from r²SCAN's energies, in the same gap, has (0/−1) at 0.66 eV. That study's energy at a charge of 0 isn't plain r²SCAN's, whose self-interaction tends to spread a carrier. The trapped hole's energy is taken from its orbital, as calculated in the same structure without that carrier.", "At a charge of −1, it has 4 N at 2.00 to 2.06 Å, where In had 4 N at 2.08 to 2.12 Å. At a charge of 0, with one unpaired electron and 79% of the atoms' spin on three N, it has 4 N at 2.03 Å, where In had 4 N at 2.08 to 2.12 Å.", "With self-interaction taken out, the study in r²SCAN traps a hole 0.66 eV from the valence-band top, at a charge of 0. Methods can differ by half an eV or more on such a carrier, even on one structure.", "HSE06 often makes so wide a gap too narrow, by a few tenths of an eV or, in the widest, by over 2 eV, so levels may lie further from one edge or both than is given, and one just inside the true gap may be missed."]}, "run_times": {"this_property": ["Our DFT code, r²SCAN single point (8 atoms, 96 k-points): 5 s on 4 vCPUs (AMD EPYC).", "Our DFT code, HSE06 single point with band energies (8 atoms, 108 k-points, bands at 1 k-point): 18 s on 16 vCPUs (AMD EPYC).", "Our DFT code, r²SCAN single point with band energies (8 atoms, 225 k-points, bands at 4 k-points): 6 s on 4 vCPUs (AMD EPYC).", "Our DFT code, r²SCAN DFPT Γ-point phonons, permittivity and Born charges with their ground state (8 atoms, 160 k-points, further k-points of its own for the field's response): 17 s on 16 vCPUs (AMD EPYC).", "pydefect, finite-size charge corrections, 14 runs: 2 to 3 s each on 4 vCPUs (Intel Xeon), summing to 29 s.", "Its runs, timed or not, include those on the perfect crystal, and the semilocal search for the defect's structures."]}}